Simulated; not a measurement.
{"formula": "La2CoRuO8", "space_group": "P-1", "property": "refractive index and optical absorption", "method": {"name": "r²SCAN+U by independent particles, moved to HSE06's gap, without excitons, local fields, phonons or spin–orbit coupling", "program": "dft", "known_error": "We have no test on magnets, and in our tests on 54 other crystals with direct gaps over 1.2 eV, it missed the refractive index measured below the gap by 3% on average."}, "notes": ["The onsets share the error of HSE06's gap. In our tests on 44 magnetic insulators of 3d metals, HSE06 missed the measured gap, mostly an edge of absorption, by 0.7 eV on average, and was usually too wide.", "The remaining notes are on the crystal's structure and ground state.", "r²SCAN+U can choose the wrong magnetic order, or give one to a crystal that really has none."], "caution": "Some of these results are doubtful; see the notes after them.", "values": {"refractive_index_at_long_wavelengths": 3.14, "electronic_permittivity": 9.85, "refractive_index_at_589_nm": 3.7, "refractive_index_at_589_nm_by_polarisation": {"at 21° from a": 3.26, "at 18° from c": 3.47, "at 24° from b": 4.37}, "birefringence_at_long_wavelengths": 0.678, "birefringence_at_589_nm": 1.11, "abbe_number": null, "onset_of_direct_absorption_at_1_per_μm_eV": 1.18, "onset_above_band_gap_eV": 0.03, "onset_of_direct_absorption_at_10_per_μm_eV": 1.45, "direct_absorption_at_589_nm_per_μm": 31, "efficiency_of_an_ideal_solar_cell_0.5_μm_thick_by_direct_absorption_percent": 31.9}, "structure": {"cell": {"a": 4.29, "b": 5.206, "c": 6.939, "alpha": 85.26, "beta": 87.86, "gamma": 84.57}, "sites": [["La", "2i", 0.2981, 0.4891, 0.7541], ["Co", "1a", 0, 0, 0], ["Ru", "1b", 0, 0, 0.5], ["O", "2i", 0.1971, 0.0078, 0.7566], ["O", "2i", 0.2062, 0.6817, 0.059], ["O", "2i", 0.1961, 0.2897, 0.3891], ["O", "2i", 0.3158, 0.7794, 0.4297]], "relaxed_in": "r²SCAN+U (U = 2.3 eV on Co)", "starting_structure": "a calculated one from the Alexandria database"}, "ground_state": {"method": "r²SCAN+U", "program": "dft", "energy_above_hull_meV_per_atom": 141, "magnetic_order": "antiferromagnetic"}, "notes_on_the_results": {"notes": ["Every transition is moved up by 0.68 eV, which makes the least direct gap 1.17 eV, as in HSE06. The band gap in HSE06 is 1.15 eV, and without phonons nothing is absorbed between the two.", "The transition across r²SCAN+U's least direct gap is weak: its Kane energy 2|p|²/m is 0.05 eV, as a mean over polarisations. No transition at that point up to 3.0 eV higher has a mean Kane energy of 1 eV.", "Some polarisation reaches 1 per μm at 1.17 eV, and at 1.35 eV all of them do, a spread of 0.18 eV. The first polarisation lies at 48° from c and the last at 21° from b, 86° apart.", "Up to 8 eV, the mean ε₂, smoothed by 0.1 eV, has a peak of 13 at 2.4 eV.", "Light of 589 nm lies above the direct gap, so the index there is the real part of a complex one, which we haven't tested and which can change fast with the wavelength. The mean index doesn't rise from 656 nm to 486, where it is 3.95 and 2.94, so it has no Abbe number.", "Sunlight (AM1.5G) offers 42.6 mA/cm² above the band gap of 1.15 eV, of which a film 500 nm thick on a mirror, with no reflection at its front, absorbs 40.7. With only the radiative loss of a perfect absorber with that gap, a film's efficiency would be 31.9%. That is as uncertain as the absorption near the edge.", "The shift exceeds the gap that it corrects, so the strength of the absorption near the edge is uncertain. Where that absorption is strong, the index is uncertain too, even at long wavelengths. In a magnet one shift for all transitions is crude, and those within an ion's own shell, which colour many such crystals, are missing. r²SCAN+U misplaces the f levels of La, so the transitions from or to them are unreliable.", "HSE06 can hold up moments and open a false gap in a compound of a 4d or 5d metal that is really a metal, as many ruthenates and molybdates are.", "The remaining notes are on the crystal's structure and ground state.", "The crystal has moments on Ru, which has no U, and in our tests on such compounds the gap in r²SCAN+U was typically a third of HSE06's.", "The ground state leaves out spin–orbit coupling, which is strong on Ru, and can change or remove the moments, and with them the order and any gap."]}, "run_times": {"this_property": ["HSE06 single point with band energies (24 atoms, 24 k-points, bands at 7 k-points, spin-polarised): 90 s on 16 vCPUs (AMD EPYC).", "r²SCAN+U single point with independent-particle optics (24 atoms, 140 k-points, 239 bands, k·p interpolation between the k-points, spin-polarised): 3.1 min on 16 vCPUs (AMD EPYC).", "r²SCAN+U single point with independent-particle optics (24 atoms, 140 k-points, 1 k-point for the optics, 96 empty bands, spin-polarised): 97 s on 16 vCPUs (AMD EPYC).", "Together these used 1.7 vCPU-hours."]}}